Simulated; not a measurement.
{"formula": "BaSr(SeO4)2", "space_group": "R-3", "property": "effective masses", "method": {"name": "r²SCAN without spin–orbit coupling or phonons, as the bare bands' conductivity masses, averaged over each edge's carriers at 300 K", "program": "The DFT code and BoltzTraP2 26.3.1", "known_error": "We have no test on bands as narrow as its holes', whose masses depend strongly on the functional, and whose real carriers often hop as small polarons, while in our tests the electrons' masses of 12 semiconductors were 8% off HSE06's."}, "notes": ["A carrier's mass is the harmonic mean over directions.", "The distance to the next band is the least at one k-point, among the states within 0.1 eV of the edge.", "The remaining notes are on the crystal's structure and ground state.", "The gap in r²SCAN is typically 20 to 30% too narrow, by our tests."], "structure": {"cell": {"a": 5.334, "c": 23.062}, "sites": [["Ba", "3a", 0, 0, 0], ["Sr", "3b", 0, 0, 0.5], ["Se", "6c", 0, 0, 0.2548], ["O", "6c", 0, 0, 0.3262], ["O", "18f", 0.0219, 0.3967, 0.4346]], "relaxed_in": "r²SCAN", "starting_structure": "a calculated one from the Alexandria database"}, "values": {"electron_mass_mₑ": 0.57, "electron_masses_by_direction_mₑ": {"in the ab plane": 0.55, "along c": 0.6}, "electron_density_of_states_mass_mₑ": 0.55, "effective_density_of_conduction_states_at_300_K_per_cm3": 1e+19, "conduction_bottom_at": "Γ", "distance_to_the_next_conduction_band_eV": 1.29, "hole_mass_mₑ": 5.1, "hole_masses_by_direction_mₑ": {"in the ab plane": 5.5, "along c": 4.5}, "hole_density_of_states_mass_mₑ": 7.5, "effective_density_of_valence_states_at_300_K_per_cm3": 5.2e+20, "valence_top_at": "Γ", "distance_to_the_next_valence_band_eV": 0.0}, "ground_state": {"method": "r²SCAN", "program": "dft", "energy_above_hull_meV_per_atom": 52, "magnetic_order": "none"}, "notes_on_the_results": {"notes": ["Two bands meet at the valence top."]}, "run_times": {"this_property": ["r²SCAN single point with band energies (12 atoms, 49 k-points, bands at 56 k-points): 12 s on 4 vCPUs (AMD EPYC).", "r²SCAN single point with band energies, 4 runs (12 atoms, 49 k-points): from 12 s (bands at 134 k-points) to 21 s (bands at 289 k-points) on 16 vCPUs (AMD EPYC), summing to 64 s.", "BoltzTraP2, band interpolation and Boltzmann transport (12 atoms, 7 bands, 455 irreducible k-points): 7 s on 4 vCPUs (AMD EPYC).", "Together these used 18 vCPU-minutes."]}}